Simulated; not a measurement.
{"formula": "Bi4Se3S3", "space_group": "Pmc2_1", "property": "point defect", "of": {"defect": "interstitial H"}, "method": {"name": "r²SCAN+rVV10 supercell at one k-point, searched from several starting structures in PBEsol, corrected for its size, and set against HSE06's band edges", "program": "VASP 6.6.1, with our DFT code for the band edges and the permittivity, and pydefect 0.10.1 for the correction", "known_error": "Hydrogen's levels were 0.07 eV from measured ones on average in eight semiconductors; formation energies were 0.5 eV off for Schottky and Frenkel pairs, nearly all in halides, and a like calculation of neutral oxygen vacancies was 0.8 eV off."}, "notes": ["Charges from +1 to −1 were calculated, in a supercell of 60 atoms whose images lie 11.3 Å apart. There, at one mean-value k-point, away from Γ, VASP relaxed twelve defect structures with PBEsol, and then, with r²SCAN+rVV10, the best at each charge that the defect held. A relaxation stops, often at its first step in the second functional, once it is predicted to gain under 4 meV more in the first or 8 meV in the second, and that gain is counted. One that runs out of steps may have up to 50 meV left. The size correction (after Kumagai and Oba) uses a static permittivity of 20 to 107 by axis.", "Only its likeliest places were calculated, so a lower one may have been missed. Only the nearest neighbours are listed, so longer bonds may be left out.", "The remaining notes are on the crystal's structure and ground state.", "Without spin–orbit coupling, the gap in r²SCAN+rVV10 of a compound of Pb, Bi or Po can be far wider than the real one, as it is in PbTe and Bi₂Te₃.", "With spin–orbit coupling a gap in r²SCAN+rVV10 is usually too narrow, so it needn't be nearer the real one than the gap without."], "values": {"host_band_gap_eV": 1.68, "stable_charges": [1, -1], "transition_levels": [{"charges": "+1/-1", "above_valence_band_eV": 1.47, "below_conduction_band_eV": 0.21}], "formation_energy_with_fermi_level_at_valence_band_top_eV": {"+1": -0.22, "-1": 2.72}, "formation_energy_with_fermi_level_in_mid_gap_eV": 0.62, "growth_for_these_energies": {"favours_the_defect": "most", "chemical_potentials_from_elements_at_0_K_eV": {"H": -0.71}, "in_equilibrium_with": ["H₂ gas at 1000 K and 1 bar"]}}, "structure": {"cell": {"a": 4.062, "b": 11.312, "c": 11.572}, "sites": [["Bi", "2a", 0, 0.0877, 0], ["Bi", "2a", 0, 0.2911, 0.3265], ["Bi", "2b", 0.5, 0.2114, 0.6505], ["Bi", "2b", 0.5, 0.4215, 0.9702], ["Se", "2a", 0, 0.0469, 0.7099], ["Se", "2a", 0, 0.3846, 0.5433], ["Se", "2b", 0.5, 0.1177, 0.4337], ["S", "2a", 0, 0.3075, 0.8651], ["S", "2b", 0.5, 0.1991, 0.1063], ["S", "2b", 0.5, 0.4456, 0.2738]], "relaxed_in": "r²SCAN+rVV10", "starting_structure": "a calculated one from the Materials Project"}, "ground_state": {"method": "r²SCAN+rVV10", "program": "our DFT code", "energy_above_hull_meV_per_atom": 11, "magnetic_order": "none"}, "notes_on_the_results": {"notes": ["Aligned by the mean electrostatic potential, HSE06's valence-band top lies 0.23 eV below r²SCAN+rVV10's, and its conduction-band bottom 0.08 eV above r²SCAN+rVV10's, whose gap is 1.38 eV with the supercell's settings. These values leave out spin–orbit coupling, which narrows the ground state's gap by 0.51 eV. Unless it is said below, a deep level stays put while those edges move, so its depth changes by that edge's shift.", "The level (+1/−1) takes more than one electron at once (negative U), and there the charge 0 lies 0.21 eV higher by a hydrogen-like estimate.", "At a charge of +1, it has 1 S at 1.36 Å. At a charge of −1, it has 2 Bi at 1.96 to 2.36 Å.", "H₂ is taken as no richer than at 1000 K and 1 bar, and all else is at 0 K. Steam and hydrogen's other gaseous compounds are counted only as solids at 0 K, so in a crystal that hydrogen reduces easily the true formation energy is higher. With the Fermi level less than 0.22 eV above the valence-band top its energy is below zero, so it would form until it had pushed the Fermi level back."]}, "run_times": {"this_property": ["Our DFT code, r²SCAN single point, 2 runs (20 atoms): 25 s (20 k-points) and 49 s (84 k-points) on 4 vCPUs (AMD EPYC).", "Our DFT code, r²SCAN single point with band energies, 2 runs (20 atoms, 20 k-points): 19 s (bands at 18 k-points) and 28 s (bands at 59 k-points) on 16 vCPUs (AMD EPYC).", "Our DFT code, r²SCAN single point with band energies, 2 runs (20 atoms): 31 s (20 k-points, bands at 7 k-points) and 41 s (63 k-points, bands at 4 k-points) on 4 vCPUs (AMD EPYC).", "Our DFT code, HSE06 single point with band energies (20 atoms, 32 k-points, bands at 3 k-points): 3.5 min on 32 vCPUs (AMD EPYC).", "Our DFT code, r²SCAN DFPT Γ-point phonons, permittivity and Born charges with their ground state (20 atoms, 40 k-points, further k-points of its own for the field's response): 5.7 min on 16 vCPUs (AMD EPYC).", "pydefect, finite-size charge corrections, 12 runs: 2 to 5 s each on 4 vCPUs, summing to 36 s.", "Its runs, timed or not, include those on the perfect crystal, and any on an element, but not those behind its hull of competing phases."]}}